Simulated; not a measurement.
{"formula": "Sr3Au2Al4", "space_group": "C2/m", "property": "optical response and colour of a metal", "method": {"name": "r²SCAN", "program": "dft", "known_error": "In our tests on 21 metals, its reflectance near 633 nm missed the measured one by 4 percentage points in the median, but by 19 to 28 in copper, TiN and AuAl₂, and in an earlier test by 38 in VN."}, "notes": ["The spectrum is that of independent particles, without local fields or spin–orbit coupling. The free electrons' damping isn't calculated, but taken as 0.1 eV. The transitions between bands are smeared by 0.1 eV, and their lifetimes, which would smooth peaks and dips, are left out.", "A reflectance is a flat surface's at normal incidence, and the colour is that of its mirror reflection in daylight. They and ε are means over polarisations. The film is free-standing and has that mean ε, and the sunlight is AM1.5G. The sphere is far smaller than the wavelength, and a value for a range is a mean over photon energy. The dip is the lowest clear local minimum from 390 to 750 nm, and its place is only rough.", "r²SCAN puts the filled d bands of Au too high, so any transitions from them begin too low, in a true metal by some tenths of an eV.", "The lowest plasmon is taken as the first energy at which ε₁ rises through zero with an ε₂ under 2, or under 5 if that zero is sharp. The strongest peak of energy loss can lie far higher. Over 8 eV ε₁ often grazes zero, so the plasmon can be many eV wide, and another zero could have counted. Its energy hasn't been tested against measurement."], "values": {"unscreened_plasma_energy_of_free_electrons_eV": 4.17, "least_unscreened_plasma_energy_over_polarisations_eV": 3.57, "polarisation_of_plasmon_and_onset": "in the direction in which the crystal conducts best", "lowest_plasmon_eV": 11.21, "interband_onset_eV": null, "reflectance_percent": {"450 nm": 33, "550 nm": 62, "633 nm": 72, "650 nm": 73}, "permittivity_at_633_nm": {"ε1": -11, "ε2": 7.7}, "dip_in_reflectance": {"wavelength_nm": 430, "reflectance_percent": 28}, "interband_ε2": {"0.5 eV": 48, "0.75 eV": 41, "1 eV": 27, "1.25 eV": 27, "1.5 eV": 21, "2 eV": 6.9, "3 eV": 5.6, "5 eV": 4.6}, "plasmonic_quality_−ε1/ε2_at_633_nm": 1.5, "colour_CIELAB": {"L*": 83, "a*": -3, "b*": 26, "C*": 26}, "sunlight_absorbed_by_an_opaque_piece_percent": 34, "daylight_through_a_10_nm_film_percent": 53, "width_of_hyperbolic_range_eV": 0.0, "absorption_of_a_small_sphere_in_water_um2_per_um3": {"400 to 700 nm": 37, "700 to 1350 nm": 5.4}, "mean_interband_ε2_from_800_to_2500_nm": 32}, "structure": {"cell": {"a": 11.911, "b": 4.495, "c": 9.087, "beta": 103.32}, "sites": [["Sr", "2a", 0, 0, 0], ["Sr", "4i", 0.3269, 0, 0.3413], ["Au", "4i", 0.3923, 0, 0.7251], ["Al", "4i", 0.0445, 0, 0.3765], ["Al", "4i", 0.2724, 0, 0.9348]], "relaxed_in": "r²SCAN", "starting_structure": "a calculated one from the Alexandria database"}, "ground_state": {"method": "r²SCAN", "program": "dft", "energy_above_hull_meV_per_atom": 55, "magnetic_order": "none"}, "notes_on_the_results": {"notes": ["The free electrons' plasma energy is 4.17 eV (4.7 along b, 4.1 perpendicular to the ab plane and 3.6 along a). The plasmon is given for light polarised in the direction in which the crystal conducts best. With the transitions between bands, the lowest plasmon lies at 11.21 eV, where that polarisation's ε₁ rises through zero and ε₂, with the free electrons' part, is 0.74.", "Up to 8 eV, the mean ε₂ of the transitions between bands has a local peak of 7.0 at 3.4 eV. For light polarised in the direction in which the crystal conducts best, the ε₂ of the transitions between bands is already over 1 at 0.3 eV, the lowest energy that is looked at, so no onset is given. A clear window, in which it stays under 1 just above the plasmon, is looked for only where the plasmon lies under 5 eV.", "At 633 nm, by axis, ε is −16 + 11i along b, −14 + 8.0i at 31° from c and −4.2 + 3.6i at 45° from a. Depending on the polarisation, the reflectance runs from 60 to 79%, a contrast of 19 points.", "Between 0.5 and 5 eV, a small sphere of it in water absorbs with its most prominent peak at 2.56 eV, where its cross-section for each volume is 66 μm² per μm³ and ε is −3.1 + 2.3i for the polarisation that absorbs most. By 5 eV that cross-section has risen further, to 83. The sphere's plasmon needs ε₁ near −3.5 and a small ε₂.", "From 2.51 eV to 5.69 eV, ε₁ is negative for one polarisation and positive for another. But to count as hyperbolic it has to be larger in size than ε₂ in both, and no such range is 0.05 eV wide. Within that stretch it comes nearest at 2.81 eV, where ε is −2.7 + 3.7i along b and 1.8 + 2.6i at 19° from c."]}, "run_times": {"this_property": ["r²SCAN single point with independent-particle optics (9 atoms, 240 k-points, 120-point k-mesh for the optics, 122 bands, k·p interpolation between the k-points): 79 s on 4 vCPUs (AMD EPYC)."]}}